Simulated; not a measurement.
{"formula": "HfSe", "space_group": "I4_1md", "property": "relaxed structure and formation energy", "method": {"name": "r²SCAN", "program": "dft", "known_error": "On compounds other than oxides and halides in our tests, it missed measured formation enthalpies by 0.06 eV per atom and volumes by 1.6% on average. Its competing phases and elements may have used any of our builds. Put on one zero, their energies agreed within 0.13 meV per atom in nine of ten, but about one magnetic run in fifty ended in another state."}, "notes": ["A learned potential took the relaxation's first steps, and DFT finished it. No distortion of lower symmetry was looked for, except any that an order of spins or orbitals brings, so the crystal may be unstable against one.", "The values with spin–orbit coupling rest on a further run, with no atom moved. All the others leave it out.", "The hull is built from a list of measured and predicted phases of these elements, in the same method. Most of those were relaxed by a learned potential and then loosely by DFT, which in a few left the potential's cell as it was.", "In our tests the cohesive energies of 22 transition metals missed by 0.4 eV per atom on average, and a compound carries its elements' errors in proportion.", "The formation energy is relative to hcp Hf and trigonal Se."], "caution": "Some of these results are doubtful; see the notes after them.", "values": {"formation_energy_eV_per_atom": -1.301, "energy_above_hull_meV_per_atom": 30, "cohesive_energy_eV_per_atom": 5.75, "band_gap_eV": 0.0, "states_at_fermi_level_per_eV_per_atom": 0.012, "unenhanced_sommerfeld_coefficient_mJ_per_K2_per_mol_of_atoms": 0.03, "density_g_per_cm3": 11.05, "volume_Å3_per_atom": 19.35, "magnetic_order": "none", "formation_energy_with_spin_orbit_eV_per_atom": -1.298, "band_gap_with_spin_orbit_eV": 0.0, "states_at_fermi_level_with_spin_orbit_per_eV_per_atom": 0.013, "dimensions_of_bonding": 3, "is_polar": true, "nearest_neighbours_Å": {"Hf–Se": 2.71}, "neighbours": {"Hf": "6 Se at 2.71 Å and 8 Hf at 3.55 Å [HfSe₆ trigonal prism]", "Se": "6 Hf at 2.71 Å"}, "lowest_mixture_of_other_formulas": [{"formula": "Hf23Se25", "space_group": "P1", "share_of_atoms": 0.889, "formation_energy_eV_per_atom": -1.313, "structure_is_from": "the Materials Project"}, {"formula": "Hf2Se", "space_group": "P6_3/mmc", "share_of_atoms": 0.111, "formation_energy_eV_per_atom": -0.932, "structure_is_from": "the Materials Project"}], "energy_above_that_mixture_meV_per_atom": -31}, "structure": {"cell": {"a": 3.551, "c": 12.279}, "sites": [["Hf", "4a", 0, 0, 0], ["Se", "4a", 0, 0, 0.417]], "relaxed_in": "r²SCAN", "before_relaxation": {"source": "a calculated one from the Alexandria database", "space_group": "I4_1md", "cell": {"a": 3.562, "c": 12.302}, "sites": [["Hf", "4a", 0, 0, 0], ["Se", "4a", 0, 0, 0.417]]}}, "notes_on_the_results": {"notes": ["The states at the Fermi level are averaged over about 0.1 eV. The mesh of k-points doesn't resolve so few, so they and the Sommerfeld coefficient are only rough.", "Through its 6 Se, Hf shares faces with 2 Hf, edges with 6 Hf, and corners with 12 Hf (Hf–Se–Hf 135 to 136°).", "The crystal lies 30 meV per atom above another structure of this formula, one built by analogy with a form of ZrSe, in space group P-6m2. That structure has a formation energy of −1.331 eV per atom and 19.3 Å³ per atom, and is listed with 2 atoms in its primitive cell. On its own mesh of k-points, that structure's gap is zero in r²SCAN.", "No moments survive from a start with parallel spins.", "Any gap is under 0.05 eV, as the valence and conduction bands touch or nearly do. They are at most 0.04 eV apart.", "With spin–orbit coupling any gap is at most 0.03 eV.", "Its bands, in r²SCAN, touch or overlap only slightly, and that functional can close a real gap."]}, "run_times": {"relaxation_and_ground_state": ["The learned potential PET-MAD, first guess at the structure, which DFT may not use (4 atoms): 12 s on 4 vCPUs (Intel Xeon).", "r²SCAN single point, 4 runs (4 atoms): from 6 s (147 k-points, spin-polarised, light settings) to 9 s (512 k-points) on 4 vCPUs (AMD EPYC), summing to 28 s.", "r²SCAN relaxation, 2 runs (4 atoms): 8 s (512 k-points, 3 steps) and 10 s (243 k-points, 4 steps) on 4 vCPUs (AMD EPYC).", "r²SCAN single point with band energies, 5 runs (4 atoms, 288 k-points): from 6 s (bands at 21 k-points) to 26 s (bands at 763 k-points) on 4 vCPUs (AMD EPYC), summing to 61 s.", "r²SCAN single point with density of states (4 atoms, 1,728 k-points): 31 s on 4 vCPUs (AMD EPYC).", "r²SCAN+SOC single point with density of states (4 atoms, 1,728 k-points): 62 s on 16 vCPUs (AMD EPYC).", "r²SCAN+SOC single point with band energies (4 atoms, 1,728 k-points, bands at 12 k-points): 33 s on 16 vCPUs (AMD EPYC).", "Together these used 35 vCPU-minutes."]}}